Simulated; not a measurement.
{"subject": "A step of wet etching: the Al–N bond of AlCl₂(H₂O)–NHAl(OH)₂(H₂O), attacked in water by H₃PO₄, with 3 further water molecules", "context": "The cluster is a free molecule that stands for one site of AlN, with no lattice to hold it. A metal starts with at most four neighbours here, fewer than it has in many solids, and so may react far more easily than its film. Its levels include its uptake of water, which is taken to be fast, so they aren't like for like with a nonmetal's. It can take up only the case's own few waters, which it shares with any second metal, so it may still have too few. The etchant is met in hot phosphoric acid. Clusters and etchants are crossed systematically, so this needn't be a workable etch, and one step's rate isn't a film's etch rate.", "cluster_smiles": "[OH][Al]([OH])(<-[OH2])[NH:2][Al:1](<-[OH2])([Cl])[Cl]", "etchant_smiles": "[OH:3]P(O)(O)=O", "numbered_atoms": "1 is the centre, 2 leaves it, and 3 or an atom like it attacks. Protons on N, O, S and halogens are free to move, so the names are of the starting forms.", "total_charge": 0, "method": {"search": "A learned potential (OrbMol-v2), with a correction for the solvent that we fitted to DFT, searched at random for the complexes, intermediates and saddles, with protons passing directly or by way of the other molecules. It kept only paths on which the named etchant breaks the named bond, though a water may bind the centre too, and which leave the cluster's other bonds whole. So an attack by another of the molecules, on another bond or on a capping group may be faster. It also left out structures with a further bridge to a metal, which can be much lower. Most of that search ran on a quicker network that we taught to copy the potential, which then refined the lowest. A second search tried more of the waters on each metal, and other ways of sharing them and their protons, at the minima and saddles of the likelier paths, and a third did so again at those that then seemed to decide the barrier. DFT converged those that seemed clearly lower, and ωB97M-V chose among them. B3LYP-D4 binds each of a metal's ligands about 10 kJ/mol more weakly than ωB97M-V. That, and its liking for H₃O⁺, were then allowed for in choosing those forms, the paths and the side wells. All structures are closed shells, so no path by way of radicals, or of the solid's own electrons and holes, was searched.", "structures_and_vibrations": "B3LYP-D4 in PySCF, in a C-PCM continuum of water with SMD's radii (but at least 2 Å for metals), then converged the lowest candidates, followed each saddle downhill to both its ends by relaxations in short steps, and gave the vibrations, by differences of its forces. Its basis is def2-SVP on H to F, and def2-TZVP on heavier atoms without the main groups' f functions, with diffuse functions on N, chalcogens and halogens. Every structure, vibration and energy here is from DFT or beyond. ", "energies": "Final energies are single points by PySCF, in the def2-TZVPD basis with density fitting, in SMD's continuum of water at 25 °C, with SMD18's radii for Br and I and at least 2 Å for each metal. Elements past Kr have def2's scalar-relativistic core potentials, and there is no other relativity, no spin–orbit coupling and no counterpoise correction. The second continuum is C-PCM, with 1.2 times the van der Waals radii (1.32 Å for H, and at least 2.4 Å for metals) and no surface tensions. The values in a vacuum are on the same structures. There most ions with two or more negative charges don't bind their last electrons, which only the basis holds in. CCSD(T) is a composite estimate of its basis limit in a vacuum, with ωB97M-V's solvation energy added: Hartree–Fock in quadruple zeta, MP2's correlation extrapolated from triple and quadruple zeta (both by PySCF), and Psi4's DLPNO-CCSD(T) less its local MP2 in triple zeta, with its normal cut-offs, but for a tight one on pairs and looser ones on triples. The bases are jun-cc-pV(n+d)Z for H, B to F and Al to Cl, cc-pwCVnZ for the d block, and aug-cc-pwCVnZ less its highest diffuse shell for the heavier p block, with core potentials from Cu on. The d block's outer cores and the heavier p block's d shells are correlated, and other cores are frozen. On 14 small reactions of ours, the local approximation was 0.014 eV (0.6% of their mean size) from canonical CCSD(T) on average, and at most 0.04 eV (3%), and bound every complex a little too weakly.", "charges_and_bond_orders": "Charges, Wiberg's bond orders (both in intrinsic atomic orbitals) and frontier levels are ωB97M-V's in SMD. Atoms are numbered by their lines in that point's own structure, and angles are in degrees.", "free_energies": "A free energy adds to each method's energy the zero-point and thermal terms of a rigid rotor and harmonic oscillator, with Grimme's free-rotor entropy for soft modes, at 1 mol/L. Each state is the lowest arrangement that was found for it, with no symmetry number or entropy of conformers, so values are for one bond. Changes of conformer and of hydrogen bonds, the moves of protons away from an intermediate's centre or within the reactants' and products' complexes, and a metal's uptake of water are all taken to be fast.", "barriers_and_rates": "The barrier is the largest rise in free energy along the path, from the separate reactants, their complex, or any intermediate that is reached before that rise's top. B3LYP-D4, with estimated thermal terms, judges which minima off the path are so reached. But where such a minimum seemed deep enough to raise the barrier, and its way in lay within about 30 kJ/mol of that top, ωB97M-V at 25 °C settles it for all methods. Every method's barrier is along the path that is lowest by ωB97M-V, which needn't be its own lowest. Rates are Eyring's, with no tunnelling or recrossing. The continuum is that of pure water at 25 °C at every temperature, which is a rough stand-in for a hot or concentrated bath, and its own entropy is counted in the energy. Bringing molecules together costs a gas's entropy here, so a barrier from the separate reactants probably grows too fast with temperature, by roughly 15 kJ/mol in 100 K, and these rates give no reliable activation energy."}, "known_errors": "These calculations missed their check against measurements, in every method. On 31 measured rates of molecules in water, ωB97M-V's barriers are 13 kJ/mol (17%) off on average, which is over a hundredfold in rate. It orders 49 of 53 clearly different pairs of molecules' rates rightly, but its differences are about as far off as the measured ones are large. Against 19 etch rates of Si, Ge and their compounds, each taken as one site's barrier, it's 27 kJ/mol (30%) off, and orders only 16 of 21 clear pairs rightly, so it doesn't predict selectivities. Its 22 activation energies are 30 kJ/mol (51%) too low on average. No molecule tested an oxidation, fluoride's attack on Si, or any bond of Si or Ge but Si–O, and nothing tested HfO₂, ZrO₂, a low-k film or any III–V compound but AlN. For metals, ωB97M-V's barriers are 15 kJ/mol (29%) too low on average for eight exchanges on dissolved Al and Ga. Against nine etch rates of metals' oxides they are 44 (54%) too low, and order only 8 of 14 clear pairs rightly. In our own tests, three new searches in place of the one, with an earlier and less thorough way of following them up, moved 102 barriers by 4 kJ/mol (6%) on average, 13 of them by over 10, and by at most 26. Converging and vibrating the structures again in a triple-zeta basis on every atom moved 21 smaller cases' barriers by 1.2 kJ/mol (1.4%) on average, and by at most 4. The forces leave out the grid's response. Adding it, on a finer grid, moved 34 structures' free energies by 0.3 kJ/mol on average (0.4% of a typical barrier), and by at most 3.", "separate_reactants": {"about": "The zero of every level is the cluster alone at 1 mol/L, and the etchant together with its waters at 1 mol/L, each in the continuum. The cluster's form has NH₂(Al)(Al) and OH(Al) in place of the named form's NH(Al)(Al) and OH₂(Al), since none was found that is clearly lower by ωB97M-V. Its metal has taken up no more water there, so the other levels include any that it then binds.", "cluster": {"centre": "Al6", "centre's_charge": 1.25, "centre's_neighbours": [{"atoms": "Al6–N5", "group": "NH₂(Al), which leaves", "length_ang": 1.907, "bond_order": 0.47, "charge": -1.07, "hydrogen_bonds_accepted": 0}, {"atoms": "Al6–O7", "group": "OH", "length_ang": 1.756, "bond_order": 0.56, "charge": -0.91, "hydrogen_bonds_accepted": 1, "angle_from_the_leaving_atom": 103}, {"atoms": "Al6–Cl8", "group": "Cl", "length_ang": 2.163, "bond_order": 0.81, "charge": -0.47, "hydrogen_bonds_accepted": 0, "angle_from_the_leaving_atom": 110}, {"atoms": "Al6–Cl9", "group": "Cl", "length_ang": 2.163, "bond_order": 0.79, "charge": -0.47, "hydrogen_bonds_accepted": 0, "angle_from_the_leaving_atom": 108}], "highest_filled_eV": -10.678, "lowest_empty_eV": 0.394}, "etchant_with_its_waters": {"molecules": "H₃PO₄ + 3 H₂O", "highest_filled_eV": -11.023, "imaginary_modes_counted_as_real_per_cm": ["14i"]}}, "mechanism": "binding first: the metal takes a new group, beside its waters or in place of one, and the bond breaks afterwards", "lowest_path_found": [{"point": "the reactants' complex", "molecules": "Al₂H₁₂NO₆Cl₂⁺ + H₂PO₄⁻ + H₂O", "free_energy_at_25_C_kJ_per_mol": {"ωB97M-V": -29.9, "PBE0-D3(BJ)": -27.6, "r²SCAN-D4": -34.4, "LC-ωPBE-D3(BJ)": -28.0, "ωB97M-V in C-PCM": -31.1}, "energy_without_thermal_terms_by_ωB97M-V_kJ_per_mol": -118.6, "centre": "Al6", "centre's_charge": 1.2, "centre's_neighbours": [{"atoms": "Al6–N5", "group": "NH₂(Al), which leaves", "length_ang": 1.999, "bond_order": 0.41, "charge": -1.04, "hydrogen_bonds_accepted": 0}, {"atoms": "Al6–O1", "group": "OH₂", "length_ang": 1.959, "bond_order": 0.35, "charge": -0.72, "hydrogen_bonds_accepted": 0, "angle_from_the_leaving_atom": 177}, {"atoms": "Al6–O7", "group": "OH₂", "length_ang": 1.93, "bond_order": 0.36, "charge": -0.72, "hydrogen_bonds_accepted": 0, "angle_from_the_leaving_atom": 95}, {"atoms": "Al6–Cl8", "group": "Cl", "length_ang": 2.342, "bond_order": 0.6, "charge": -0.58, "hydrogen_bonds_accepted": 0, "angle_from_the_leaving_atom": 92}, {"atoms": "Al6–Cl9", "group": "Cl", "length_ang": 2.314, "bond_order": 0.62, "charge": -0.57, "hydrogen_bonds_accepted": 0, "angle_from_the_leaving_atom": 91}, {"atoms": "Al6–O15", "group": "OH₂", "length_ang": 1.973, "bond_order": 0.33, "charge": -0.71, "hydrogen_bonds_accepted": 0, "angle_from_the_leaving_atom": 90}]}, {"point": "saddle 1", "what": "Between the two ends of its descents, Al6–O12 forms.", "unstable_mode_per_cm": "97i", "that_mode_mostly_changes": ["Al6–O12"], "free_energy_at_25_C_kJ_per_mol": {"ωB97M-V": -9.1, "PBE0-D3(BJ)": -0.9, "r²SCAN-D4": -12.3, "LC-ωPBE-D3(BJ)": -8.5, "ωB97M-V in C-PCM": -19.0}, "energy_without_thermal_terms_by_ωB97M-V_kJ_per_mol": -98.6, "centre": "Al6", "centre's_charge": 1.2, "centre's_neighbours": [{"atoms": "Al6–N5", "group": "NH₂(Al), which leaves", "length_ang": 1.893, "bond_order": 0.5, "charge": -1.03, "hydrogen_bonds_accepted": 0}, {"atoms": "Al6–O7", "group": "OH", "length_ang": 1.764, "bond_order": 0.58, "charge": -0.91, "hydrogen_bonds_accepted": 1, "angle_from_the_leaving_atom": 118}, {"atoms": "Al6–Cl8", "group": "Cl", "length_ang": 2.193, "bond_order": 0.73, "charge": -0.47, "hydrogen_bonds_accepted": 1, "angle_from_the_leaving_atom": 115}, {"atoms": "Al6–Cl9", "group": "Cl", "length_ang": 2.236, "bond_order": 0.71, "charge": -0.52, "hydrogen_bonds_accepted": 0, "angle_from_the_leaving_atom": 100}, {"atoms": "Al6–O12", "group": "O(P)", "length_ang": 2.598, "bond_order": 0.14, "charge": -1.0, "hydrogen_bonds_accepted": 1, "angle_from_the_leaving_atom": 78}], "other_imaginary_modes_counted_as_real_per_cm": ["16i"]}, {"point": "intermediate 1", "what": "an intermediate with the bond whole, and a new group other than water on the metal", "molecules": "Al₂H₁₂PNO₉Cl₂ + 2 H₂O", "free_energy_at_25_C_kJ_per_mol": {"ωB97M-V": -50.3, "PBE0-D3(BJ)": -43.9, "r²SCAN-D4": -50.4, "LC-ωPBE-D3(BJ)": -49.0, "ωB97M-V in C-PCM": -61.7}, "energy_without_thermal_terms_by_ωB97M-V_kJ_per_mol": -138.9, "centre": "Al6", "centre's_charge": 1.18, "centre's_neighbours": [{"atoms": "Al6–N5", "group": "NH₂(Al), which leaves", "length_ang": 1.984, "bond_order": 0.41, "charge": -1.04, "hydrogen_bonds_accepted": 0}, {"atoms": "Al6–O7", "group": "OH₂", "length_ang": 1.988, "bond_order": 0.34, "charge": -0.71, "hydrogen_bonds_accepted": 0, "angle_from_the_leaving_atom": 175}, {"atoms": "Al6–Cl8", "group": "Cl", "length_ang": 2.32, "bond_order": 0.62, "charge": -0.57, "hydrogen_bonds_accepted": 0, "angle_from_the_leaving_atom": 94}, {"atoms": "Al6–Cl9", "group": "Cl", "length_ang": 2.35, "bond_order": 0.58, "charge": -0.54, "hydrogen_bonds_accepted": 1, "angle_from_the_leaving_atom": 94}, {"atoms": "Al6–O12", "group": "O(P)", "length_ang": 1.86, "bond_order": 0.41, "charge": -1.0, "hydrogen_bonds_accepted": 0, "angle_from_the_leaving_atom": 89}, {"atoms": "Al6–O15", "group": "OH₂", "length_ang": 1.997, "bond_order": 0.32, "charge": -0.71, "hydrogen_bonds_accepted": 0, "angle_from_the_leaving_atom": 90}]}, {"point": "saddle 2", "what": "Between the two ends of its descents, Al6–N5 breaks.", "unstable_mode_per_cm": "94i", "that_mode_mostly_changes": ["N5–Al6"], "free_energy_at_25_C_kJ_per_mol": {"ωB97M-V": 8.7, "PBE0-D3(BJ)": 12.5, "r²SCAN-D4": 1.8, "LC-ωPBE-D3(BJ)": 10.9, "ωB97M-V in C-PCM": 3.9}, "energy_without_thermal_terms_by_ωB97M-V_kJ_per_mol": -66.4, "centre": "Al6", "centre's_charge": 1.22, "centre's_neighbours": [{"atoms": "Al6–N5", "group": "NH₂(Al), which leaves", "length_ang": 3.049, "bond_order": 0.08, "charge": -1.07, "hydrogen_bonds_accepted": 0}, {"atoms": "Al6–O7", "group": "OH", "length_ang": 1.761, "bond_order": 0.57, "charge": -0.92, "hydrogen_bonds_accepted": 1, "angle_from_the_leaving_atom": 73}, {"atoms": "Al6–Cl8", "group": "Cl", "length_ang": 2.18, "bond_order": 0.76, "charge": -0.49, "hydrogen_bonds_accepted": 0, "angle_from_the_leaving_atom": 79}, {"atoms": "Al6–Cl9", "group": "Cl", "length_ang": 2.216, "bond_order": 0.73, "charge": -0.52, "hydrogen_bonds_accepted": 0, "angle_from_the_leaving_atom": 175}, {"atoms": "Al6–O10", "group": "O(P)", "length_ang": 1.751, "bond_order": 0.54, "charge": -1.02, "hydrogen_bonds_accepted": 0, "angle_from_the_leaving_atom": 78}]}, {"point": "the products' complex", "molecules": "AlH₂PO₅Cl₂²⁻ + AlH₁₂NO₅²⁺ + H₂O", "free_energy_at_25_C_kJ_per_mol": {"ωB97M-V": -111.6, "PBE0-D3(BJ)": -105.7, "r²SCAN-D4": -120.3, "LC-ωPBE-D3(BJ)": -110.4, "ωB97M-V in C-PCM": -114.7}, "energy_without_thermal_terms_by_ωB97M-V_kJ_per_mol": -199.6, "centre": "Al6", "centre's_charge": 1.24, "centre's_neighbours": [{"atoms": "Al6–N5", "group": "NH₃(Al), which leaves", "length_ang": 5.712, "bond_order": 0, "charge": -0.8, "hydrogen_bonds_accepted": 0}, {"atoms": "Al6–O7", "group": "OH", "length_ang": 1.752, "bond_order": 0.57, "charge": -0.92, "hydrogen_bonds_accepted": 1}, {"atoms": "Al6–Cl8", "group": "Cl", "length_ang": 2.187, "bond_order": 0.73, "charge": -0.47, "hydrogen_bonds_accepted": 1}, {"atoms": "Al6–Cl9", "group": "Cl", "length_ang": 2.163, "bond_order": 0.8, "charge": -0.47, "hydrogen_bonds_accepted": 0}, {"atoms": "Al6–O12", "group": "O(P)", "length_ang": 1.755, "bond_order": 0.54, "charge": -1.02, "hydrogen_bonds_accepted": 0}]}], "barrier": {"at_25_C_kJ_per_mol": {"ωB97M-V": 59.0, "PBE0-D3(BJ)": 56.3, "r²SCAN-D4": 52.2, "LC-ωPBE-D3(BJ)": 59.9, "ωB97M-V in C-PCM": 65.6}, "range_over_the_methods_kJ_per_mol": 13.4, "that_range_as_percent_of_ωB97M-V's_barrier": 23, "by_ωB97M-V_it_runs": "from intermediate 1 to saddle 2", "its_parts_by_ωB97M-V_kJ_per_mol": {"energy_in_a_vacuum": 169.8, "the_continuum": -97.3, "zero_point_energy": -8.6, "thermal_enthalpy": 1.3, "minus_T_times_entropy": -6.2}, "the_same_rise_by_the_structures'_B3LYP-D4_kJ_per_mol": 52.8}, "rates": [{"celsius": 25, "barrier_by_ωB97M-V_kJ_per_mol": 59.0, "log10_of_the_rate_per_second_with_1_mol_per_L_of_etchant": {"ωB97M-V": 2.5, "PBE0-D3(BJ)": 2.9, "r²SCAN-D4": 3.7, "LC-ωPBE-D3(BJ)": 2.3, "ωB97M-V in C-PCM": 1.3}}, {"celsius": 80, "barrier_by_ωB97M-V_kJ_per_mol": 58.3, "log10_of_the_rate_per_second_with_1_mol_per_L_of_etchant": {"ωB97M-V": 4.2, "PBE0-D3(BJ)": 4.6, "r²SCAN-D4": 5.3, "LC-ωPBE-D3(BJ)": 4.1, "ωB97M-V in C-PCM": 3.3}}, {"celsius": 160, "barrier_by_ωB97M-V_kJ_per_mol": 57.4, "log10_of_the_rate_per_second_with_1_mol_per_L_of_etchant": {"ωB97M-V": 6.0, "PBE0-D3(BJ)": 6.3, "r²SCAN-D4": 6.8, "LC-ωPBE-D3(BJ)": 5.9, "ωB97M-V in C-PCM": 5.2}}], "net_reaction": {"about": "That bond's reaction with the neutral reagent, between separate molecules in the continuum with no explicit water, each at 1 mol/L but for water, which is pure. The form of [OH][Al]([OH])(<-[OH2])[NH][Al](<-[OH2])([Cl])[Cl] that is used has NH₂(Al)(Al) and OH(Al) in place of the named form's NH(Al)(Al) and OH₂(Al), since none was found that is clearly lower by ωB97M-V. The form of [NH2][Al]([OH])([OH])<-[OH2] that is used has NH₃(Al) and OH(Al) in place of the named form's NH₂(Al) and OH₂(Al), since none was found that is clearly lower by ωB97M-V. Against eight measured equilibria, ωB97M-V's net reactions are 28 kJ/mol (109%) too favourable for the four in which HF replaces a borate's OH, and 6 (47%) off on average for the rest.", "smiles": "O=P(O)(O)O + [OH][Al]([OH])(<-[OH2])[NH][Al](<-[OH2])([Cl])[Cl] >> O=P(O)(O)[O][Al](<-[OH2])([Cl])[Cl] + [NH2][Al]([OH])([OH])<-[OH2]", "free_energy_at_25_C_kJ_per_mol": {"ωB97M-V": -57.4, "PBE0-D3(BJ)": -53.9, "r²SCAN-D4": -57.5, "LC-ωPBE-D3(BJ)": -56.6, "CCSD(T)": -61.6, "ωB97M-V in C-PCM": -55.8}, "energy_without_thermal_terms_by_ωB97M-V_kJ_per_mol": -56.1}, "starts_in_the_search": 10421, "series": ["MCl₂(H₂O)–NHM(OH)₂(H₂O), in which what changes is the element M", "AlCl₂(H₂O)–NHAl(OH)₂(H₂O) with each etchant"], "structures_ang": {"the separate cluster": ["O -1.028 2.633 0.180", "Al -0.189 1.245 -0.426", "O 0.377 1.184 -2.060", "O 1.226 1.068 0.761", "N -1.105 -0.417 -0.158", "Al -0.098 -1.999 0.186", "O 1.211 -1.407 1.197", "Cl -1.338 -3.459 1.192", "Cl 0.607 -2.786 -1.702", "H -1.687 3.067 -0.378", "H 0.851 1.942 -2.426", "H -1.715 -0.580 -0.970", "H 1.270 1.646 1.541", "H -1.755 -0.280 0.627", "H 1.995 -1.943 1.383", "H 1.378 0.087 1.054"], "the reactants' complex": ["O 2.630 0.586 1.728", "Al -0.380 -0.213 -2.517", "O -0.991 1.305 -1.854", "O -1.518 -1.423 -1.716", "N 1.334 -0.580 -1.824", "Al 2.029 0.033 -0.053", "O 0.682 1.391 0.200", "Cl 3.630 -1.675 0.016", "Cl 3.430 1.568 -1.072", "O -2.882 1.123 -0.017", "P -2.320 0.325 1.232", "O -1.810 -1.031 0.764", "O -3.599 0.158 2.165", "O -1.317 1.140 2.001", "O 0.825 -1.241 0.852", "O -0.541 -0.316 -4.235", "O 0.777 0.433 3.577", "H 1.944 0.528 2.471", "H -1.091 2.068 -2.441", "H -1.699 -1.314 -0.704", "H -0.053 0.654 3.083", "H 2.027 -0.258 -2.509", "H 0.050 1.325 0.966", "H 1.446 -1.600 -1.819", "H -2.207 1.225 -0.761", "H -1.444 -2.370 -1.918", "H -4.296 -0.418 1.807", "H -0.174 -1.171 0.829", "H 1.062 -2.178 0.786", "H 3.418 0.111 2.036", "H 0.096 1.550 -0.590", "H 0.084 -0.849 -4.744", "H 0.859 1.115 4.261"], "saddle 1": ["O 0.214 -2.016 2.072", "Al -0.326 -1.317 0.488", "O -1.392 -2.990 0.239", "O -1.936 -0.476 1.200", "N 0.648 0.416 0.668", "Al 1.646 1.361 -0.634", "O 1.415 3.106 -0.744", "Cl 1.943 0.292 -2.526", "Cl 3.689 1.219 0.265", "O -1.030 3.780 -0.391", "P -1.794 2.477 -0.869", "O -0.772 1.589 -1.557", "O -2.887 3.003 -1.918", "O -2.583 1.848 0.243", "O -1.006 -0.906 -1.275", "O 1.210 -2.168 -0.399", "O 2.767 -2.551 1.700", "H -0.108 -1.558 2.859", "H -1.101 -3.747 0.774", "H -2.725 -1.039 1.237", "H -2.228 0.421 0.821", "H 1.308 0.215 1.426", "H 2.127 3.660 -0.394", "H 0.000 1.088 1.092", "H -0.021 3.644 -0.492", "H -1.604 -3.330 -0.646", "H -2.510 3.446 -2.697", "H -0.710 -1.410 -2.048", "H -0.969 0.091 -1.504", "H 3.322 -1.776 1.879", "H 1.967 -2.340 0.236", "H 1.583 -1.708 -1.174", "H 1.864 -2.325 2.069"], "intermediate 1": ["O 1.215 -1.521 0.993", "Al -0.547 -1.266 1.389", "O -0.823 0.363 2.043", "O -0.886 -2.517 2.550", "N -1.492 -1.419 -0.238", "Al -1.521 0.178 -1.415", "O -1.543 1.877 -2.445", "Cl -3.669 -0.238 -2.187", "Cl -0.503 -0.927 -3.222", "O 2.450 1.678 -0.519", "P 0.896 1.964 -0.416", "O 0.130 0.678 -0.718", "O 0.637 2.309 1.107", "O 0.551 3.098 -1.328", "O -2.355 1.248 0.051", "O 1.869 -2.032 -1.442", "O 3.147 0.191 1.622", "H 1.913 -0.884 1.320", "H -1.056 0.432 2.980", "H -1.771 -2.561 2.938", "H -1.954 1.041 0.939", "H -1.113 -2.205 -0.776", "H -1.530 1.793 -3.412", "H -0.783 2.476 -2.189", "H 2.802 1.129 0.233", "H 1.161 -1.688 -2.034", "H 0.097 1.587 1.571", "H -2.460 -1.697 -0.042", "H -3.317 1.154 0.132", "H 1.467 -1.749 0.030", "H 1.915 -2.983 -1.628", "H 4.027 -0.216 1.674", "H 3.048 0.707 2.439"], "saddle 2": ["O -0.053 -2.001 1.630", "Al -0.777 -0.636 0.455", "O -2.327 -0.602 1.450", "O -2.212 3.146 0.434", "N -0.422 -1.636 -1.002", "Al 1.875 -0.308 -2.504", "O 0.744 0.968 -2.064", "Cl 1.102 -1.657 -4.031", "Cl 3.506 0.811 -3.503", "O 2.734 -1.231 -1.288", "P 3.037 -1.457 0.218", "O 2.852 -0.165 0.996", "O 2.282 -2.644 0.768", "O 4.586 -1.890 0.271", "O 0.460 0.553 1.237", "O -1.412 0.792 -0.653", "O -3.946 1.353 1.591", "H 0.011 -1.796 2.576", "H -3.437 2.101 1.196", "H -2.521 3.828 -0.183", "H 1.471 0.280 1.178", "H -0.865 -1.482 -1.902", "H -3.006 0.173 1.488", "H 1.000 1.863 -2.326", "H 5.196 -1.216 -0.074", "H 0.879 -2.321 1.338", "H -0.071 -2.589 -0.969", "H -1.593 3.598 1.030", "H 0.406 1.482 0.963", "H -0.639 0.960 -1.292", "H -1.672 1.666 -0.267", "H -2.463 -1.186 2.212", "H -4.727 1.242 1.026"], "the products' complex": ["O -1.747 -1.065 1.078", "Al -0.343 0.110 1.721", "O -0.901 1.470 0.438", "O 0.804 -0.711 0.394", "N 0.273 -1.330 2.998", "Al -0.984 -2.103 -2.520", "O -2.224 -1.547 -1.414", "Cl 0.281 -3.429 -1.326", "Cl -1.778 -3.203 -4.204", "O 0.887 1.388 -4.029", "P 0.438 0.633 -2.685", "O -0.017 -0.784 -3.157", "O 1.632 0.495 -1.755", "O -0.711 1.433 -2.129", "O -1.324 0.822 3.050", "O 1.248 1.182 2.139", "O 2.360 2.339 0.070", "H 0.616 -1.616 0.080", "H -0.817 1.415 -0.576", "H 1.160 -0.211 -0.409", "H 0.875 -0.950 3.734", "H 0.802 -2.088 2.558", "H -2.838 -0.873 -1.739", "H -0.519 -1.769 3.476", "H -2.606 -0.925 1.504", "H -0.680 2.382 0.681", "H 1.650 0.985 -4.479", "H -1.882 1.573 2.815", "H -1.923 -1.232 0.089", "H 1.084 1.862 2.812", "H 1.721 1.639 1.370", "H 3.328 2.377 0.092", "H 2.134 1.726 -0.678"]}, "run_times": ["search by a learned potential (OrbMol-v2) plus a model of solvation (33 atoms): 645 s on 32 vCPUs (AMD EPYC).", "convergence of saddles, with the descents to their ends, by B3LYP-D4 in C-PCM water, in PySCF, 4 runs (33 atoms): 509 to 1,786 s each on 16 vCPUs (AMD EPYC).", "relaxation of the lowest candidates by B3LYP-D4 in C-PCM water, in PySCF, 5 runs (33 atoms): 322 to 928 s each on 16 vCPUs (AMD EPYC, Intel Xeon).", "search by a learned potential (OrbMol-v2) plus a model of solvation, 11 runs (11 to 33 atoms): 48 to 1,387 s each on 16 vCPUs (AMD EPYC, Intel Xeon).", "vibrations by B3LYP-D4 in C-PCM water, in PySCF, 10 runs (33 atoms): 708 to 1,113 s each on 32 vCPUs (AMD EPYC, Intel Xeon).", "def2-TZVPD single points in PySCF, in four functionals in SMD water, and in ωB97M-V also in C-PCM and a vacuum, 9 runs (33 atoms): 1,116 to 2,061 s each on 8 vCPUs (AMD EPYC, Intel Xeon).", "relaxation of the lowest candidates by B3LYP-D4 in C-PCM water, in PySCF, 2 runs (13 to 16 atoms): 161 to 231 s each on 8 vCPUs (AMD EPYC).", "vibrations by B3LYP-D4 in C-PCM water, in PySCF, 4 runs (13 to 17 atoms): 196 to 343 s each on 16 vCPUs (AMD EPYC, Intel Xeon).", "relaxation of the lowest candidates by B3LYP-D4 in C-PCM water, in PySCF, 4 runs (8 to 17 atoms): 66 to 276 s each on 4 vCPUs (AMD EPYC, Intel Xeon).", "def2-TZVPD single points in PySCF, in four functionals in SMD water, and in ωB97M-V also in C-PCM and a vacuum, 6 runs (8 to 17 atoms): 117 to 357 s each on 4 vCPUs (AMD EPYC, Intel Xeon).", "search by a learned potential (OrbMol-v2) plus a model of solvation (8 atoms): 161 s on 4 vCPUs (AMD EPYC).", "vibrations by B3LYP-D4 in C-PCM water, in PySCF, 2 runs (8 to 11 atoms): 79 to 144 s each on 4 vCPUs (AMD EPYC, Intel Xeon)."]}